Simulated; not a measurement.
{"formula": "Pd6PtZn", "space_group": "P4/mmm", "property": "orbital make-up of the electronic states", "method": {"name": "r²SCAN, with Löwdin's projections of the states", "program": "our DFT code", "known_error": "In our tests on 61 crystals, our DFT code and VASP agreed within 0.05 eV on a centre and 1 point on a share nine times in ten, but another choice of orbitals often changes a share by 10 to 60% of itself, and typically moves a centre by 0.1 eV, or by 0.3 for an early metal's d and 0.7 for a metal's p."}, "notes": ["Our DFT code projects the states on free atoms' orbitals, made orthogonal by Löwdin's method, and our own script averages over energy, so counts and shares are approximate.", "A shell's centre is the mean energy of the middle 80% of its filled states, over all its element's atoms, and its marks are the means around their 10% and 90% points. Its count includes its share of the bonds, so a formally empty shell has one too.", "In our tests against measurement (in arXiv:1505.05245 and arXiv:2007.11150), r²SCAN put the d states of Zn and Cd 1.6 to 3.2 eV too high.", "Energies are from the Fermi level, and states are counted down to −12 eV, or −17 for Zn 3d. A shell may have gaps between its marks, so its centre is a mean and needn't be a level. Weight in a distant band can pull a mark far out, and the centre too.", "Densities of states are of both spins, and are converged to about 5%, except beside narrow peaks and in dips. Those at the Fermi level are averaged over about 0.1 eV, so beside a steep edge they take in its tail.", "The rest of the states lies in shells that aren't named, such as most elements' outer s, or in no orbital, as between the atoms. Most metals' empty p shells aren't projected on, so their neighbours' counts and shares take in part of that weight.", "These states are calculated without spin–orbit coupling, which would split Pt 5d."], "caution": "The crystal's structure or ground state is in some doubt; see the notes after the results.", "values": {"filled_shells": {"Pd 4d": {"electrons_per_atom": 9.3, "centre_eV": -2.64, "lower_mark_eV": -4.8, "upper_mark_eV": -0.6}, "Pt 5d": {"electrons_per_atom": 9.0, "centre_eV": -2.88, "lower_mark_eV": -5.0, "upper_mark_eV": -0.4}, "Zn 3d": {"electrons_per_atom": 10.0, "centre_eV": -6.95, "lower_mark_eV": -7.0, "upper_mark_eV": -6.3}}, "states_at_the_fermi_level_per_eV_per_atom": 1.32, "mean_states_per_eV_per_atom_in_ranges_from_the_fermi_level": {"−1.5 to 0 eV": 1.56, "−0.3 to 0 eV": 1.53, "0 to 0.3 eV": 0.85, "0 to 1.5 eV": 0.41}, "shares_at_the_fermi_level_percent": {"Pd 4d": 76, "Pt 5d": 17, "the rest": 7}, "states_at_the_fermi_level_per_eV_per_atom_of_its_element": {"Pd 4d": 1.34, "Pt 5d": 1.76, "Zn 3d": 0.01}}, "structure": {"cell": {"a": 5.496, "c": 3.913}, "sites": [["Pd", "2e", 0, 0.5, 0.5], ["Pd", "4j", 0.2525, 0.2525, 0], ["Pt", "1b", 0, 0, 0.5], ["Zn", "1d", 0.5, 0.5, 0.5]], "relaxed_in": "r²SCAN", "starting_structure": "a calculated one from the Alexandria database"}, "ground_state": {"method": "r²SCAN", "program": "our DFT code", "energy_above_hull_meV_per_atom": 22, "magnetic_order": "ferromagnetic", "kind_of_order_is_decided_in_this_method": false}, "notes_on_the_results": {"notes": ["Within 1.5 eV of the Fermi level the density of states, per eV and atom and averaged over about 0.1 eV, is highest (2.00) at −1.45 eV. Within 1.5 eV of the Fermi level it is lowest (0.27) at +0.80 eV.", "The remaining notes are on the crystal's structure and ground state.", "The crystal lies 22 meV per atom above another structure of this formula, one built by analogy with a form of Pd₆PtCu, in space group Fm-3m.", "The magnetic order is undecided, since the lowest states are too close to rank with confidence. DFT often gives a metal weak moments that the real one lacks, so this one's may not be real.", "The moments vanish in a run with spin–orbit coupling, so the magnetic order that is given may exist only without it."]}, "run_times": {"this_property": ["Our DFT code, r²SCAN single point with density of states (8 atoms, 441 k-points, 2,448-point k-mesh for the density of states, spin-polarised): 37 s on 16 vCPUs (AMD EPYC)."]}}